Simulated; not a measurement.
{"formula": "TiMnCoGa", "space_group": "Pmmm", "property": "altermagnetism and spin splitting", "method": {"name": "r²SCAN", "program": "dft", "known_error": "Its classing of a given order agreed with a second analysis for all 137 antiferromagnets in our tests, so it is as sure as the calculated order and structure."}, "notes": ["The remaining notes are on the crystal's structure and ground state.", "r²SCAN puts the magnetic metals Cr, Fe and Co too low in energy beside many of their compounds, so one that has been made can seem unstable, most of all where that element is among its competing phases.", "r²SCAN can give a metal moments that are too large, or that the real one lacks, and can choose the wrong order."], "structure": {"cell": {"a": 3.28, "b": 4.035, "c": 3.966}, "sites": [["Ti", "1a", 0, 0, 0], ["Mn", "1f", 0.5, 0.5, 0], ["Co", "1d", 0.5, 0, 0.5], ["Ga", "1g", 0, 0.5, 0.5]], "relaxed_in": "r²SCAN", "starting_structure": "a calculated one from the Alexandria database"}, "values": {"is_altermagnet": false, "largest_spin_moment_within_a_sphere_μB": 2.75}, "ground_state": {"method": "r²SCAN", "program": "dft", "energy_above_hull_meV_per_atom": 114, "magnetic_order": "antiferromagnetic"}, "notes_on_the_results": {"notes": ["In the calculated order, spins are parallel out to 2.83 Å, and opposed in all of the Co–Co pairs at 3.28 Å and in all of the Mn–Mn pairs at 3.28 Å. The real crystal's pattern can be another.", "It isn't an altermagnet, since a translation takes one spin's atoms to the other's, which makes the two spins' bands the same at every k-point. None of the orders that were searched is one."]}}